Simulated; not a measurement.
{"fragment": "SiH2Cl", "formula": "SiH2Cl", "covered_by": "(EtCp)*, 3 in the cell, or 1.9 a nm²", "abbreviations": {"EtCp": "ethylcyclopentadienyl, C7H9"}, "face": "NiSi(111)", "about": "Part of a network of reactions for the thermal atomic layer deposition of NiSi on itself. The slab was cut from the crystal at rev-vdW-DF2's lattice (a = 5.156, b = 3.364, c = 5.600 Å), and is 8.2 Å thick, with its lowest 57% of atoms held and Ni and Si outermost. In rev-vdW-DF2 it had the lowest surface energy, by only 1 to 3%, of 39 endings of 9 low-index faces that aren't polar, each in its smallest cell, at chemical potentials midway between those of the film's equilibria with its two neighbouring solids. In rev-vdW-DF2's tests of this slab with Cl, CO and an adatom, a finer k-mesh than the energies' moved an energy of adsorption by up to 0.01 eV (0.8%), a wider cell (where the site was the same) by 0.009 eV (0.7%), and more held layers by 0.03 eV (2.3%), where the percentages are of those energies' mean size.", "method": "Plane-wave PAW DFT in our DFT code. rev-vdW-DF2 made the structures and vibrations, from starts that learned potentials proposed, and r²SCAN+rVV10, optB88-vdW and RPBE are single points on those structures. optB88-vdW is close kin to rev-vdW-DF2, so their agreement shows little. RPBE has no dispersion, so it binds large fragments too weakly, to the slab and to each other. A star marks what is adsorbed. Energies are electronic, with no zero-point energy unless they say so. PET-MAD ran with D3 dispersion. The slab is Ni56Si64, with its lowest 68 atoms held, in a cell of 1.54 nm² by 27.5 Å, with a dipole correction. Its k-mesh is 2×2 shifted for structures and 3×3 shifted for energies, which are extrapolated from a Gaussian smearing of 0.2 eV. Each energy had a search for lower electronic states. rev-vdW-DF2's also tested for a magnet, and the other methods have spin only where it found one. In a bond or a structure the slab's atoms are marked (s) and the layer's (l), and z is from the slab's highest atom under the layer alone. Atoms count as bonded within 1.22 times the sum of their covalent radii plus 0.1 Å, and hollows of different stacking aren't told apart. Wavenumbers are with the slab held still, so by the reduced mass the stretch of a bond to one of its atoms is too low, by up to about half where that atom is much the lighter. The layer is held still too, so the stretch of a heavy atom's bond to one of its light atoms can be several times too low. The layer's copies are spectators, and whatever the equation names is added to them. Every structure has that same count, which stay whole on the slab but are arranged anew, and its energy is taken against the layer alone, as its own search arranged it, which needn't be the lowest way. What is added can squeeze the spectators into the rest of a small cell, which can cost more than on a wide face at this coverage. Only a metal atom that is added, bare or in a complex, may bond to spectators, and not if one of its ligands is their like. Any other bond to one counts as another species, and so as another step. Whether such a layer would form, or last at a process's temperature, isn't tested here.", "the_layer_alone_in_rev-vdW-DF2": {"copies_by_their_bonds": {"C to 1 Si (×3)": 3}}, "known_errors": ["Against 9 binding energies of H, O and small molecules on Ru, Rh and Ir, derived from measurements, the mean absolute error was 0.33 eV (29% of the mean size) in rev-vdW-DF2, 0.49 (43%) in r²SCAN+rVV10, 0.33 (29%) in optB88-vdW and 0.29 (25%) in RPBE. In rev-vdW-DF2, all of them were too strong. RPBE's error is mostly that of NH₃ and two alkanes, which it binds too weakly or not at all. In rev-vdW-DF2, 7 differences between them of over 0.2 eV (0.61 on average) were 25% off, and 100% had the right sign. So rev-vdW-DF2 missed our pass mark (0.2 eV and 25%, with differences under 50% off and 85% right in sign). Trends between faces are barely tested. No measured case had a halogen, a precursor or a large ligand, or was on Mo or a compound.", "That check is of clean faces. Among spectators only two values were checked, water's binding among O on Ru and CO's barrier to burning among O on Rh (with 0.44 of a layer, against the measured 0.5), and the mean absolute error was 0.18 eV (20% of the mean size) in rev-vdW-DF2, 0.33 (37%) in r²SCAN+rVV10, 0.18 (21%) in optB88-vdW and 0.27 (30%) in RPBE. These are too few for a pass.", "A lower arrangement may exist. A fragment that is no step's reactant has seldom had such a start.", "Of 161 random states and tops on covered faces, a search twice as long from another seed found one lower by over 0.1 eV for 29 (18%), by 1.12 eV at most, and only a higher one for 25. It found one for 1 of the 2 that had none.", "In 14 random cases with no spin in the narrower cells, VASP's r²SCAN+rVV10 gave the saddles' heights over their two ends within 0.008 eV of this program's on average (1.0% of their mean size), and 0.04 eV at worst."], "search": "The learned potential PET-MAD relaxed 64 starts, and then 32 changes to the lowest. Some were set aside, as it bonded to a spectator (8 starts); a spectator broke up (1 start); it broke up (1 start). Another learned potential relaxed the lowest again. DFT relaxed 4 of the proposed structures.", "reaction": "SiH4(g) + HCl(g) → SiH2Cl* + 1.5 H2(g)", "its_energy_eV": {"covered": {"rev-vdW-DF2": -1.81, "r²SCAN+rVV10": -1.91, "optB88-vdW": -1.92, "RPBE": -1.2, "range": "0.72 eV, 42% of their mean size (0.11 eV without RPBE)", "signs": "agree"}, "clean": {"rev-vdW-DF2": -1.77, "r²SCAN+rVV10": -1.88, "optB88-vdW": -1.83, "RPBE": -1.18}}, "rise_from_the_clean_face_eV": {"rev-vdW-DF2": -0.05, "r²SCAN+rVV10": -0.02, "optB88-vdW": -0.09, "RPBE": -0.01, "range": "0.08 eV, of values near zero (0.07 eV without RPBE)", "signs": "too near zero to tell"}, "in_rev-vdW-DF2": {"bonded": "Si to 1 Si", "bonded_on_the_clean_face": "Si to 1 Si", "bonds_to_the_slab_Å": {"Si1–Si(s)": [2.35]}, "own_bonds_Å": {"Si1–H2": 1.5, "Si1–H3": 1.5, "Si1–Cl4": 2.11}, "bader_charge_e": -0.21, "bader_charges_e": {"Si1": 1.85, "H2": -0.64, "H3": -0.65, "Cl4": -0.77}, "work_function_eV": {"the_layer_alone": 3.83, "with_it": 4.08}, "wavenumbers_cm-1": "27 45 101 109 283 448 473 646 753 899 2111 2126", "to_the_nearest_spectators_Å": ["H2–H(l) 2.37", "Cl4–H(l) 3.04", "Si1–H(l) 3.56"], "structure_Å": "Si1 0.00 0.00 2.33; H2 0.69 1.15 3.00; H3 -1.44 0.03 2.73; Cl4 0.82 -1.71 3.24; Si(s) 0.38 -0.18 0.01; H(l) 2.02 2.87 2.06; H(l) 3.23 -3.15 2.06; H(l) -1.12 3.22 3.35"}, "notes": ["Some of the clean face's values are from a cell of another width."], "run_times": ["a search for a fragment's layers with the learned potential PET-MAD (200 atoms): 2,948 s on 16 vCPUs (AMD EPYC).", "anneals by molecular dynamics, and relaxations with a learned potential, and not DFT (168 atoms): 89 s on one shared H100.", "relaxations with a learned potential, and not DFT, 2 runs (168 to 172 atoms): 2 s each on one shared H100.", "rev-vdW-DF2 relaxation of a slab in our DFT code, 8 runs (168 to 172 atoms): 301 to 1,073 s each on 16 vCPUs (AMD EPYC, Intel Xeon).", "rev-vdW-DF2 single point on a slab in our DFT code, with a search for lower electronic states, 4 runs (168 to 172 atoms): 46 to 1,270 s each on 16 vCPUs (AMD EPYC, Intel Xeon).", "a search for a fragment's poses with the learned potential PET-MAD (124 atoms): 229 s on 16 vCPUs (Intel Xeon).", "a search for a fragment's poses among spectators with the learned potential PET-MAD (172 atoms): 684 s on 16 vCPUs (AMD EPYC).", "r²SCAN+rVV10 single point on a slab in our DFT code, with a search for lower electronic states, 2 runs (168 to 172 atoms): 475 to 734 s each on 16 vCPUs (AMD EPYC, Intel Xeon).", "optB88-vdW single point on a slab in our DFT code, with a search for lower electronic states, 2 runs (168 to 172 atoms): 120 to 131 s each on 16 vCPUs (AMD EPYC).", "RPBE single point on a slab in our DFT code, with a search for lower electronic states, 2 runs (168 to 172 atoms): 113 to 120 s each on 16 vCPUs (AMD EPYC, Intel Xeon).", "rev-vdW-DF2 force constants of an adsorbate by finite differences in our DFT code (172 atoms): 953 s on 16 vCPUs (Intel Xeon)."]}